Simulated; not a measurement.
{"material": "amorphous SiO₂/largely crystalline HfO₂ with an oxide layer of 75% Sr and 25% Y", "family": "dipole layers between amorphous silica and largely crystalline hafnia", "design": {"dopant": "Y", "codopant": "Sr", "share": 75}, "added_cations_1e14_per_cm2": {"Sr": 5.44, "Y": 1.81}, "method": "Learned potentials made this structure. NEP89 quenched the two films, and PET-MAD relaxed them, and then, with every mass set to 25 u, melted the middle of the stack at 5000 K, held it at 3200 K for 4.5 ps, cooled it to 1400 K in 9 ps and then to 100 K, and relaxed it. r²SCAN at 500 eV (PAW, Γ point, dipole correction) then relaxed it for up to 12 steps, towards 0.12 eV/Å. Atoms tagged 0 stayed where the potentials put them, and those tagged 2 moved as one body. The undoped stacks' and crystalline oxides' values were calculated beforehand in the DFT code, with the same PAW files. A threshold shift is the vacuum step of a blank, which is the same stack with a layer of HfO₂, less this stack's.", "check_against_measurements": "This method missed its check: for six elements, differences between mean shifts were 0.32 V off, where 0.25 was allowed and predicting no change gives 0.44. That supports a large change's direction, and not its size. The other quantities are unchecked. Measured with Sr alone, in other stacks: the most negative of five caps of unknown dose (Kirsch et al., Applied Physics Letters, 2008), whose shifts were 0.25 to 0.6 V in size (Sivasubramani et al., VLSI Symposium 2007). Measured with Y alone, in other stacks: −0.14 V for 0.1 nm of its oxide, and −0.22 V for 0.7 nm (Zheng et al., IEEE Transactions on Electron Devices, 2022).", "limits": "There is no silicon channel, gate metal or fixed charge, and the layer was put at the interface by hand. The potentials have no explicit long-range electrostatics. PET-MAD's energies favour large dipoles more than r²SCAN's do, so it probably exaggerates differences between layers. The slab's free faces can set its gap. The melt's height is fixed by an assumed volume for each oxide, which the added thickness mostly repeats.", "note": "This is one small glass. Its step scatters from glass to glass by 0.6 to 1.2 V, depending on the layer, so only the mean of many is a prediction. A state's shares are as the DFT code divides it among the atoms, and another division would give other shares.", "zero_of_the_shifts": "The blank only adds HfO₂ to HfO₂, which should shift nothing, yet its vacuum step lies 0.26 ± 0.05 V from that of the stack with no layer, for an unknown cause. So the zero of these shifts is unsure by about that much, and those from the blank were mostly more negative than the measured ones.", "threshold_shift_of_all_cells_V": {"mean": -1.021, "standard_error": 0.069, "cells": 126, "mean_from_the_stack_with_no_layer": -0.76}, "left_out_of_the_mean_because": "the gap was under 0.2 eV", "r2SCAN": {"vacuum_step_hafnia_less_silica_eV": -1.205, "slab_gap_eV": 0.025, "highest_filled_state_shares": {"O": 0.96, "Si": 0.01, "Hf": 0.02, "Sr": 0.01, "Y": 0.0}, "lowest_empty_state_shares": {"O": 0.96, "Si": 0.0, "Hf": 0.03, "Sr": 0.01, "Y": 0.0}, "threshold_shift_V": -0.146, "largest_force_left_eV_per_angstrom": 0.207, "dopants": {"Sr": {"effective_coordination_number": 5.69, "oxygen_bond_angstrom": 2.532, "share_of_its_oxygens_on_Si": 0.38, "share_of_its_oxygens_on_Hf": 0.71}, "Y": {"effective_coordination_number": 4.85, "oxygen_bond_angstrom": 2.252, "share_of_its_oxygens_on_Si": 0.3, "share_of_its_oxygens_on_Hf": 0.7}}, "Si_O_Si_bridges": 44, "oxygens_on_one_Si": 7, "O_O_bonds": 0}, "structure_from_the_learned_potentials": {"cell_angstrom": [10.5, 10.5, 29.0], "elements": "O O O O Si O O Si O Si O Si O O O O O Si Si O O Si Si Si O Si O O O Si O O O Si Si O O O Si O Si O O Si O Si O O Si O O O O O Si O O O O O O Si O Si Si O O O Si O O Si O O Hf O O O O O Hf O Hf Hf O O O Hf Hf O Hf Hf O O Hf Hf O O O O O O O O O Hf O O Hf Hf O O O O O O O Hf O O O Hf Hf Hf O Hf Hf O O O Hf O O O Hf O O O Hf O Hf O Hf O O Sr Y Sr Sr O O O O Y O O O Sr O Sr Sr", "tags": "11101010110011101010101001111111010100000111000000000001100111001111000111221212221211212222211111112212122121221211212111211122221221122111212211111111111111111", "positions_angstrom": [[2.747, 5.638, 11.366], [7.717, 8.221, 9.794], [2.641, 5.092, 17.197], [5.884, 2.443, 5.548], [10.088, 4.063, 13.072], [0.564, 1.267, 5.463], [4.852, 2.756, 11.494], [8.22, 1.629, 8.348], [8.499, 5.824, 9.327], [4.309, 5.443, 10.458], [4.979, 0.571, 7.314], [3.121, 4.092, 7.731], [7.124, 1.428, 11.932], [0.353, 9.092, 9.934], [1.146, 7.608, 11.986], [8.508, 2.124, 5.309], [9.174, 8.437, 11.932], [9.2, 8.319, 5.925], [1.363, 8.156, 9.072], [8.0, 7.351, 5.319], [5.486, 0.769, 9.96], [5.835, 0.018, 8.567], [7.717, 7.924, 11.443], [1.862, 1.843, 8.825], [3.276, 1.653, 5.679], [4.248, 7.984, 9.04], [8.675, 1.849, 9.858], [3.411, 4.83, 9.151], [7.487, 6.332, 11.595], [1.238, 6.145, 11.193], [5.837, 5.138, 9.726], [1.041, 6.627, 9.607], [7.012, 6.582, 7.596], [7.309, 5.292, 10.362], [3.934, 6.487, 6.218], [2.858, 8.715, 9.427], [9.583, 1.3, 7.545], [5.411, 6.386, 5.524], [4.66, 1.943, 6.498], [0.157, 7.94, 5.276], [6.974, 6.236, 5.995], [0.553, 10.256, 12.366], [0.669, 3.224, 13.91], [8.218, 2.445, 11.294], [1.915, 0.639, 7.734], [9.534, 1.0, 5.942], [1.792, 3.168, 7.863], [2.84, 7.321, 5.359], [8.152, 7.243, 8.557], [7.395, 0.229, 8.16], [2.162, 9.77, 5.473], [4.149, 7.168, 7.66], [7.429, 4.682, 5.677], [3.195, 5.057, 6.443], [1.643, 8.293, 5.856], [4.768, 0.514, 12.691], [4.529, 7.108, 10.353], [9.048, 9.944, 5.674], [7.467, 2.858, 7.59], [6.074, 3.5, 13.884], [4.93, 5.178, 12.04], [5.525, 1.273, 11.516], [4.41, 3.12, 7.587], [1.981, 0.748, 6.088], [4.842, 3.759, 12.847], [7.636, 3.871, 10.984], [5.449, 8.996, 8.752], [9.428, 2.658, 12.324], [7.337, 3.072, 5.982], [9.196, 7.953, 7.528], [1.437, 8.235, 7.453], [0.191, 8.928, 11.591], [1.903, 0.666, 14.794], [0.869, 0.268, 19.51], [2.293, 0.564, 23.296], [0.541, 6.963, 23.72], [4.396, 1.276, 16.263], [2.297, 9.811, 21.712], [6.178, 0.902, 18.68], [5.794, 9.818, 21.708], [9.292, 0.566, 23.294], [5.794, 7.291, 21.909], [9.523, 9.733, 19.503], [5.793, 0.568, 23.292], [7.985, 7.406, 15.842], [8.924, 0.828, 18.542], [5.793, 2.041, 21.902], [7.743, 2.279, 17.979], [7.545, 8.405, 22.192], [7.544, 4.523, 23.665], [5.793, 5.818, 23.297], [0.545, 3.151, 22.194], [4.045, 4.522, 23.668], [9.414, 8.465, 17.964], [7.64, 7.473, 17.879], [2.497, 5.368, 19.105], [4.143, 8.535, 20.154], [3.748, 3.075, 19.988], [7.531, 2.24, 16.024], [0.456, 5.708, 18.954], [0.544, 4.521, 23.665], [9.294, 7.286, 21.899], [3.699, 0.425, 19.426], [7.547, 6.965, 23.719], [6.538, 5.768, 17.361], [7.544, 3.155, 22.191], [2.294, 7.284, 21.906], [2.338, 9.552, 17.434], [4.042, 8.403, 22.196], [9.452, 4.636, 19.53], [7.544, 9.773, 23.667], [0.542, 9.77, 23.662], [7.588, 3.385, 20.03], [2.294, 2.034, 21.904], [0.536, 3.214, 20.099], [2.709, 8.069, 15.147], [4.042, 6.964, 23.724], [6.2, 4.886, 19.274], [9.295, 2.037, 21.904], [8.985, 3.854, 17.806], [2.426, 2.295, 17.858], [2.334, 9.169, 19.411], [4.043, 3.154, 22.194], [6.791, 8.494, 14.537], [4.477, 5.752, 19.373], [1.97, 1.873, 19.67], [2.293, 5.814, 23.297], [5.793, 4.569, 21.71], [4.043, 1.714, 23.72], [4.045, 9.772, 23.669], [4.465, 1.93, 18.173], [7.542, 1.715, 23.717], [9.291, 9.814, 21.709], [5.957, 8.53, 17.924], [5.703, 9.682, 19.555], [9.294, 4.563, 21.708], [0.544, 1.712, 23.723], [0.551, 8.436, 20.158], [3.138, 9.957, 15.69], [7.744, 10.25, 14.581], [9.293, 5.817, 23.291], [5.136, 9.454, 15.069], [0.544, 8.4, 22.191], [2.296, 4.563, 21.713], [7.571, 8.874, 19.996], [2.323, 1.576, 12.52], [6.095, 1.203, 14.743], [2.298, 3.189, 15.652], [4.348, 6.901, 16.851], [0.217, 5.042, 11.846], [3.482, 3.462, 13.614], [5.824, 3.381, 17.988], [7.928, 6.072, 19.447], [7.202, 5.078, 15.182], [6.635, 8.535, 12.468], [5.728, 6.635, 14.613], [2.472, 7.294, 18.636], [0.832, 7.307, 16.875], [9.021, 4.836, 13.979], [9.904, 0.859, 14.313], [3.932, 7.374, 13.053]]}, "structure_after_r2SCAN": {"cell_angstrom": [10.5, 10.5, 29.0], "elements": "O O O O Si O O Si O Si O Si O O O O O Si Si O O Si Si Si O Si O O O Si O O O Si Si O O O Si O Si O O Si O Si O O Si O O O O O Si O O O O O O Si O Si Si O O O Si O O Si O O Hf O O O O O Hf O Hf Hf O O O Hf Hf O Hf Hf O O Hf Hf O O O O O O O O O Hf O O Hf Hf O O O O O O O Hf O O O Hf Hf Hf O Hf Hf O O O Hf O O O Hf O O O Hf O Hf O Hf O O Sr Y Sr Sr O O O O Y O O O Sr O Sr Sr", "tags": "11101010110011101010101001111111010100000111000000000001100111001111000111221212221211212222211111112212122121221211212111211122221221122111212211111111111111111", "positions_angstrom": [[2.891, 5.616, 11.358], [7.852, 8.339, 9.702], [3.456, 5.651, 16.729], [5.884, 2.443, 5.548], [10.27, 4.06, 12.872], [0.564, 1.267, 5.463], [4.903, 2.719, 11.582], [8.22, 1.629, 8.348], [8.522, 5.849, 9.345], [4.362, 5.433, 10.408], [4.979, 0.571, 7.314], [3.121, 4.092, 7.731], [7.157, 1.47, 11.942], [0.419, 9.069, 9.989], [1.206, 7.523, 12.001], [8.508, 2.124, 5.309], [9.28, 8.413, 11.989], [9.2, 8.319, 5.925], [1.428, 8.186, 9.067], [8.0, 7.351, 5.319], [5.486, 0.744, 9.991], [5.835, 0.018, 8.567], [7.85, 8.039, 11.294], [1.862, 1.843, 8.825], [3.276, 1.653, 5.679], [4.282, 8.001, 9.005], [8.663, 1.886, 9.855], [3.439, 4.81, 9.148], [7.429, 6.488, 11.499], [1.39, 6.131, 11.13], [5.881, 5.078, 9.68], [1.2, 6.638, 9.568], [7.012, 6.582, 7.596], [7.323, 5.323, 10.357], [3.934, 6.487, 6.218], [2.922, 8.767, 9.419], [9.583, 1.3, 7.545], [5.411, 6.386, 5.524], [4.66, 1.943, 6.498], [0.157, 7.94, 5.276], [6.974, 6.236, 5.995], [0.808, 10.2, 12.431], [0.909, 3.28, 13.683], [8.269, 2.497, 11.28], [1.915, 0.639, 7.734], [9.534, 1.0, 5.942], [1.792, 3.168, 7.863], [2.84, 7.321, 5.359], [8.152, 7.243, 8.557], [7.395, 0.229, 8.16], [2.162, 9.77, 5.473], [4.149, 7.168, 7.66], [7.429, 4.682, 5.677], [3.195, 5.057, 6.443], [1.643, 8.293, 5.856], [4.794, 0.44, 12.716], [4.614, 7.093, 10.281], [9.048, 9.944, 5.674], [7.467, 2.858, 7.59], [6.382, 3.635, 13.766], [5.099, 5.192, 11.968], [5.551, 1.223, 11.538], [4.41, 3.12, 7.587], [1.981, 0.748, 6.088], [5.052, 3.831, 12.85], [7.696, 3.951, 11.076], [5.504, 8.986, 8.742], [9.513, 2.654, 12.276], [7.337, 3.072, 5.982], [9.196, 7.953, 7.528], [1.437, 8.235, 7.453], [0.341, 8.904, 11.652], [2.524, 1.058, 14.618], [2.035, 0.85, 18.851], [3.512, 1.128, 22.654], [1.76, 7.526, 23.078], [5.409, 1.504, 15.758], [3.516, 10.375, 21.07], [7.353, 1.533, 18.126], [7.013, 10.382, 21.066], [10.512, 1.129, 22.652], [7.013, 7.855, 21.267], [10.69, 10.252, 18.842], [7.012, 1.132, 22.651], [8.922, 7.726, 15.466], [10.159, 1.234, 17.625], [7.012, 2.605, 21.261], [8.939, 2.74, 17.398], [8.764, 8.969, 21.55], [8.763, 5.086, 23.023], [7.012, 6.381, 22.655], [1.764, 3.714, 21.552], [5.264, 5.086, 23.027], [10.516, 8.945, 17.348], [8.707, 7.975, 17.454], [3.403, 5.788, 18.666], [5.354, 9.099, 19.499], [5.093, 3.63, 19.356], [8.545, 2.53, 15.477], [1.416, 6.371, 18.44], [1.763, 5.084, 23.023], [10.513, 7.85, 21.257], [4.876, 1.006, 18.791], [8.766, 7.529, 23.077], [7.362, 6.412, 17.045], [8.764, 3.718, 21.549], [3.513, 7.847, 21.264], [3.639, 9.904, 16.863], [5.262, 8.967, 21.554], [10.544, 5.13, 18.924], [8.763, 10.336, 23.025], [1.761, 10.334, 23.021], [8.731, 3.845, 19.342], [3.513, 2.597, 21.262], [1.872, 3.887, 19.419], [3.486, 8.555, 14.61], [5.261, 7.527, 23.082], [7.178, 5.318, 18.765], [10.514, 2.6, 21.263], [10.297, 4.232, 17.162], [3.632, 2.909, 17.298], [3.531, 9.713, 18.818], [5.262, 3.718, 21.552], [7.64, 8.658, 14.148], [5.398, 6.156, 18.92], [3.224, 2.366, 19.094], [3.512, 6.378, 22.656], [7.012, 5.133, 21.068], [5.262, 2.277, 23.078], [5.264, 10.336, 23.027], [5.627, 2.472, 17.446], [8.762, 2.279, 23.076], [10.51, 10.378, 21.067], [7.124, 9.152, 17.362], [6.884, 10.292, 18.953], [10.514, 5.127, 21.066], [1.763, 2.276, 23.081], [1.714, 9.026, 19.486], [4.074, 10.434, 14.98], [8.566, 10.389, 14.173], [10.512, 6.38, 22.65], [6.068, 9.617, 14.816], [1.764, 8.964, 21.549], [3.515, 5.126, 21.071], [8.772, 9.423, 19.358], [2.446, 1.861, 12.331], [7.071, 1.412, 14.348], [2.312, 3.777, 15.566], [5.304, 7.612, 16.487], [0.369, 4.939, 11.594], [3.713, 3.663, 13.678], [6.989, 3.959, 17.188], [8.978, 6.477, 18.915], [7.635, 5.142, 15.022], [6.813, 8.834, 12.211], [6.482, 6.868, 14.365], [3.537, 7.746, 18.282], [1.896, 7.751, 16.353], [9.306, 4.976, 13.738], [10.588, 0.947, 14.575], [4.682, 7.586, 12.752]]}, "run_times": ["melt and quench of 2 cells with the learned potential PET-MAD, 64 runs (161 atoms): 2,506 to 7,075 s each on 4 vCPUs (AMD EPYC, Intel Xeon).", "r²SCAN relaxation, 128 runs (161 atoms): 135 to 1,122 s each on 16 vCPUs (AMD EPYC, Intel Xeon).", "HSE06 single point, 4 runs (161 atoms): 545 to 1,214 s each on 16 vCPUs (AMD EPYC, Intel Xeon)."]}